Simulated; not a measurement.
{"material": "Pm-3m BaZrO₃(100), distorted by relaxation, on Fm-3m Ir(100)", "what": "A dielectric film's permittivity, and the inverse capacitance of its ideal interface, calculated in r²SCAN+rVV10", "check_against_measurements": "The interface capacitance from this method failed its check against measurements, so it is only an ideal, abrupt interface's and shouldn't be taken for a real device's. On six measured capacitors it did worse than guessing, being about 60 m²/F too low for two of amorphous Al₂O₃, for which sapphire stood in, and from 7 too low to 9 too high for the others. The permittivities were far better than guessing, but also missed the bars that were set beforehand: the static one through a few crystals with soft modes, and the electronic one narrowly.", "cell": {"method": "Both lattices are from r²SCAN+rVV10 in VASP, and the electrode is strained to fit the film. This is the pair's smallest fit, whose faces needn't be those that would grow. The learned potential PET-MAD, with D3's dispersion, relaxed 32 placings and chose the endings and how the two lie. r²SCAN+rVV10 in our DFT code then relaxed the stack to 0.01 eV/Å, within any symmetry that it nearly had, and with the electrode's last 3 Å held where that potential left it. The DFT runs have no spin. It wasn't searched for unstable modes, and nothing tests whether the two would react.", "film": {"bulk_lattice_lengths_A": [4.195, 4.195, 4.195], "atoms": 60, "thickness_between_outer_atoms_A": 23.1, "plane_at_the_interface_before_relaxing": "2 Zr and 4 O"}, "electrode": {"bulk_lattice_lengths_A": [3.833, 3.833, 3.833], "atoms": 25, "thickness_between_outer_atoms_A": 7.8, "plane_at_the_interface_before_relaxing": "5 Ir", "strain_in_the_plane": "−2.1% and −2.1%"}, "shortest_distance_across": "2.21 Å, from the electrode's Ir to the film's O"}, "warnings": ["Some of these results are doubtful; see the notes after them."], "definitions": "The permittivity is along the film's normal. For a film of thickness t, 1/C per area is t/(ε ε₀) plus this one interface's inverse capacitance, and a capacitor's other interface adds its own. t counts from where the film would begin if all its atoms had the density of its middle, and each Å by which that plane is moved into the film adds 11.29/ε m²/F. A negative value only means that the film acts thinner than t. The added oxide thickness is the same quantity in Å of SiO₂. The electrode's imperfect screening is included. A small part of that, the Fermi level's rise within its bands, was worked out from its levels outside the program. Here t counts from 0.90 Å above the electrode's highest atom. Our DFT code's own output counts t from the input's dielectric_boundary, midway between the two sides, and lacks that small part, so it prints another value.", "with_relaxed_ions": {"method": "r²SCAN+rVV10, on 5×5 k-points with 0.15 eV of Gaussian smearing. A charged sheet over the film draws in 3×10¹² electrons per cm², and the values come from a straight line through the potential's change in the film. The ions relax in its field, at 0 K, with the film free along its normal and in shear but clamped in its plane. Constant forces cancel those that the first relaxation left.", "program": "Our DFT code (PAW, 500 eV)", "known_error": "The permittivity was a median of 4% from measurements at room temperature, on 39 crystals, but four of the five measured above 30 came out 18 to 110% too high. The inverse capacitance failed its check, and in trials on about 40 stacks a thicker film, a tighter relaxation or an electrode's finer k-mesh moved it by up to 0.8 m²/F, but for one that then fell into another structure. Along one direction, this crystal's permittivity was 37% too high in a stack and 42% in the bulk.", "warnings": ["Some of these results are doubtful; see the notes after them."], "why_null": "The film is too thin or uneven for one permittivity, which varies by 5% in its middle.", "errors_from_the_lines_bend_and_any_leak_alone": {"permittivity": 2.0, "inverse_capacitance_m2_per_F": 0.1}, "static_permittivity": null, "inverse_interface_capacitance_m2_per_F": 0.8, "added_oxide_thickness_A": 0.3, "notes_on_the_results": {"warnings": ["The gate stack's results may be inaccurate because the permittivity varies by 4.7% near the middle of the film. Use a thicker film of one material.", "So high a permittivity rests on a soft mode, and is very sensitive to the lattice and the temperature."]}}, "with_frozen_ions": {"method": "r²SCAN+rVV10, on 5×5 k-points with 0.15 eV of Gaussian smearing. A charged sheet over the film draws in 3×10¹² electrons per cm², and the values come from a straight line through the potential's change in the film. The ions are frozen.", "program": "Our DFT code (PAW, 500 eV)", "known_error": "The permittivity was 5% too high on average, against 36 measured crystals. This inverse capacitance wasn't compared with measurements. A k-mesh twice as fine moved it by up to 0.3 m²/F on ten electrodes. VASP repeated it within 0.5 on five of the six stacks that had a value in both codes.", "warnings": ["Some of these results are doubtful; see the notes after them."], "errors_from_the_lines_bend_and_any_leak_alone": {"permittivity": 0.02, "inverse_capacitance_m2_per_F": 0.1}, "electronic_permittivity": 4.53, "inverse_interface_capacitance_m2_per_F": -2.3, "added_oxide_thickness_A": -0.8, "notes_on_the_results": {"warnings": ["The gate stack's results may be far off because 1.5% of the carriers leaked into the film. Try fewer carriers or a smaller smearing width. If the film atoms closest to the channel are conducting, move dielectric_boundary past them."]}}, "bulk_crystal": {"method": "The dielectric response of the film's bulk crystal in r²SCAN+rVV10, along the film's normal, at 0 K and in a fixed cell", "program": "our DFT code", "known_error": "Against measurements, the electronic value was 5% too high on average (41 crystals). The static one was a median of 5% off (43), but up to 60% too high where a mode is soft, and over three times too high in rutile.", "pressure_at_this_lattice_GPa": -0.2, "static_permittivity": 50.1, "electronic_permittivity": 4.51}, "structure": {"about": "As relaxed above. The first 60 atoms are the film's.", "cell_in_the_plane_A": [[4.195, 4.195], [-4.195, 4.195]], "symbols": "Ba O Zr O O Ba O Zr O O Ba O Zr O O Ba O Zr O O Ba O Zr O O Ba O Zr O O Ba O Zr O O Ba O Zr O O Ba O Zr O O Ba O Zr O O Ba O Zr O O Ba O Zr O O Ir Ir Ir Ir Ir Ir Ir Ir Ir Ir Ir Ir Ir Ir Ir Ir Ir Ir Ir Ir Ir Ir Ir Ir Ir", "positions_A": "-4.19 4.20 38.88; 2.10 2.10 39.00; -2.10 6.30 36.96; 0.00 1.88 36.93; -1.88 4.20 36.93; 0.00 8.39 34.78; -2.10 6.30 34.82; 2.10 2.10 32.73; 0.00 2.21 32.72; -2.20 4.20 32.72; 0.00 0.00 30.62; 2.10 2.10 30.62; 2.10 2.10 28.53; 0.00 2.01 28.53; -2.01 4.20 28.53; 0.00 0.00 26.43; 2.10 2.10 26.43; 2.10 2.10 24.34; 0.00 2.19 24.33; -2.18 4.20 24.33; 0.00 0.00 22.24; 2.10 2.10 22.24; 2.10 2.10 20.15; 0.00 2.01 20.15; -2.01 4.20 20.15; 0.00 8.39 18.07; 2.10 2.10 18.04; -2.10 6.30 15.95; 0.00 2.58 15.95; -2.57 4.19 15.95; 0.00 4.20 38.88; 2.10 6.30 39.00; -2.10 2.10 36.96; 0.00 6.52 36.93; 1.88 4.20 36.93; 0.00 4.20 34.78; 2.10 6.30 34.82; 2.10 6.30 32.73; 0.00 6.19 32.72; 2.20 4.20 32.72; 0.00 4.20 30.62; 2.10 6.30 30.62; 2.10 6.30 28.53; 0.00 6.39 28.53; 2.01 4.20 28.53; 0.00 4.20 26.43; 2.10 6.30 26.43; 2.10 6.30 24.33; 0.00 6.21 24.33; 2.18 4.20 24.33; 0.00 4.20 22.24; 2.10 6.30 22.23; -2.10 2.10 20.13; 0.00 6.39 20.15; 2.01 4.20 20.15; 0.00 4.20 18.07; -2.10 2.10 18.03; -2.10 2.10 15.91; 0.00 5.82 15.95; 2.57 4.20 15.95; -2.94 3.78 6.00; -2.10 2.10 7.87; -2.93 3.78 9.84; -2.10 2.10 11.86; -2.90 3.84 13.79; -0.42 2.94 6.00; 0.42 1.26 7.87; -0.42 2.93 9.84; 0.36 1.24 11.79; -0.35 2.90 13.79; 0.42 5.46 6.00; 1.26 3.78 7.87; 0.42 5.47 9.84; 1.24 3.83 11.79; 0.35 5.49 13.79; 2.94 4.62 6.00; -0.42 7.13 7.87; 2.93 4.61 9.84; -0.36 7.15 11.79; 2.90 4.55 13.79; 2.10 2.10 6.00; -1.26 4.62 7.87; 2.10 2.10 9.86; -1.24 4.56 11.79; 2.10 2.10 13.41"}, "notes_on_the_results": {"warnings": ["In the film's middle, bonds have changed by 0.04 Å rms and the spacing by −0.1%. So it is no longer quite the named crystal."]}, "run_times": ["structure search with the learned potential PET-MAD and D3 (85 atoms): 182 s on 16 vCPUs (AMD EPYC).", "r²SCAN+rVV10 relaxation of the stack in our DFT code (85 atoms): 234 s on 16 vCPUs (AMD EPYC).", "r²SCAN+rVV10 gating of the stack with frozen ions in our DFT code (85 atoms): 300 s on 16 vCPUs (AMD EPYC).", "r²SCAN+rVV10 gating of the stack with relaxed ions in our DFT code (85 atoms): 841 s on 16 vCPUs (AMD EPYC).", "r²SCAN+rVV10 dielectric response of the bulk crystal in our DFT code (5 atoms): 16 s on 16 vCPUs (AMD EPYC)."]}